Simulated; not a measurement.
{"formula": "MoTe2", "space_group": "R3m", "property": "point defect", "of": {"defect": "Mo on Te's site", "site": ["Te", "3a", 0, 0, 0.4174]}, "method": {"name": "r²SCAN+rVV10 supercell at one k-point, searched from several starting structures in PBEsol, corrected for its size, and set against HSE06's band edges", "program": "VASP 6.6.1, with our DFT code for the band edges and the permittivity, our DFT code for the search for higher spins, and pydefect 0.10.1 for the correction", "known_error": "This sort of defect wasn't checked systematically, but donors' levels deeper than 0.1 eV were 0.4 eV from measured ones on average, and anion vacancies' 0.6 eV; formation energies were 0.5 eV off for Schottky and Frenkel pairs, nearly all in halides, and a like calculation of neutral oxygen vacancies was 0.8 eV off."}, "notes": ["Charges from +2 to −2 were calculated, in a supercell of 48 atoms whose images lie 10.8 Å apart. There, at one mean-value k-point, away from Γ, VASP relaxed 18 defect structures with PBEsol, and then, with r²SCAN+rVV10, the best at each charge that the defect held. A relaxation stops, often at its first step in the second functional, once it is predicted to gain under 4 meV more in the first or 8 meV in the second, and that gain is counted. One that runs out of steps may have up to 50 meV left. The size correction (after Kumagai and Oba) uses a static permittivity of 9 to 20 by axis. Of two sites it is on the one that is lowest at a charge of 0, by 0.02 eV in PBEsol. Its other charges were started only there, and on another site its levels may differ.", "The remaining notes are on the crystal's structure and ground state.", "Without spin–orbit coupling, a narrow gap in r²SCAN+rVV10 of a compound of Sb, Te, Hg or Tl can be too wide as well as too narrow."], "caution": "Some of these results are doubtful; see the notes after them.", "values": {"host_band_gap_eV": 1.25, "stable_charges": [2, 1, 0, -1], "further_charges_may_be_stable": true, "transition_levels": [{"charges": "+2/+1", "above_valence_band_eV": 0.2, "below_conduction_band_eV": 1.04}, {"charges": "+1/0", "above_valence_band_eV": 0.37, "below_conduction_band_eV": 0.88}, {"charges": "0/-1", "above_valence_band_eV": 0.76, "below_conduction_band_eV": 0.49}], "formation_energy_with_fermi_level_at_valence_band_top_eV": {"+2": 3.35, "+1": 3.55, "0": 3.92, "-1": 4.68}, "formation_energy_with_fermi_level_in_mid_gap_eV": 3.92, "growth_for_these_energies": {"favours_the_defect": "most", "chemical_potentials_from_elements_at_0_K_eV": {"Mo": -0.23, "Te": -0.34}, "in_equilibrium_with": ["solid Mo₃Te₄ from the Materials Project"]}, "opposite_growth": {"chemical_potentials_from_elements_at_0_K_eV": {"Mo": -0.91, "Te": 0.0}, "in_equilibrium_with": ["elemental Te"], "adds_to_formation_energy_eV": 1.02}, "unpaired_electrons": {"+2": 0, "+1": 1, "0": null, "-1": 1}, "capture_of_a_carrier": {"charge_before": -1, "captures": "hole", "zero_phonon_line_eV": 0.76, "relaxation_energy_eV": 0.07, "mean_phonon_energy_meV": null, "huang_rhys_factor": null, "classical_barrier_to_nonradiative_capture_eV": null, "emission_peak_if_radiative_eV": 0.69, "emission_width_at_300_K_eV": 0.14}}, "structure": {"cell": {"a": 3.546, "c": 21.336}, "sites": [["Mo", "3a", 0, 0, 0], ["Te", "3a", 0, 0, 0.2494], ["Te", "3a", 0, 0, 0.4174]], "relaxed_in": "r²SCAN+rVV10", "starting_structure": "a calculated one from the Alexandria database"}, "ground_state": {"method": "r²SCAN+rVV10", "program": "our DFT code", "energy_above_hull_meV_per_atom": 0, "magnetic_order": "none"}, "notes_on_the_results": {"notes": ["Aligned by the mean electrostatic potential, HSE06's valence-band top lies 0.22 eV below r²SCAN+rVV10's, and its conduction-band bottom 0.12 eV above r²SCAN+rVV10's, whose gap is 0.91 eV with the supercell's settings. These values leave out spin–orbit coupling, which narrows the ground state's gap by 0.02 eV. Unless it is said below, a deep level stays put while those edges move, so its depth changes by that edge's shift.", "At a charge of 0, it has 3 Mo at 2.44 to 2.87 Å and 3 Te at 2.78 to 2.91 Å, where Te had 3 Mo at 2.72 Å, and lies 1.1 Å off the site. At a charge of −1, with one unpaired electron and 51% of the atoms' spin on one Mo, it has 3 Mo at 2.44 to 2.89 Å and 3 Te at 2.92 Å, where Te had 3 Mo at 2.72 Å, and lies 1.0 Å off the site. At a charge of +1, with one unpaired electron and 66% of the atoms' spin on three Mo, it has 3 Mo at 2.47 to 2.79 Å and 3 Te at 2.77 to 2.98 Å, where Te had 3 Mo at 2.72 Å, and lies 1.0 Å off the site. At a charge of +2, it has 3 Mo at 2.50 Å and 1 Te at 2.78 Å, where Te had 3 Mo at 2.72 Å, and lies 0.7 Å off the site.", "Where a closed shell's last filled and first empty orbitals lay close in energy and were at least partly localised, our DFT code relaxed it in r²SCAN+rVV10 both without spin and as a triplet. For the charge of 0, where they lay 0.53 eV apart, the triplet lies 0.11 eV higher than the closed shell. So the spin at 0 is unsure in r²SCAN+rVV10. For the charge of −2, where they lay 0.22 eV apart, the triplet was then relaxed in VASP too, and there it lies 0.31 eV lower than the closed shell once the spread carriers have moved with the band edges (0.20 eV lower before), and so takes its place. No state with opposed spins and no net moment was sought.", "At a charge of −1 the defect can capture a hole from the valence-band top, which frees 0.76 eV. The atoms then move, by 1.9 amu^½ Å in mass-weighted distance, and give 0.07 eV to phonons, so the emission peaks at 0.69 eV. They relax too little within the cell for the phonons' energy to be told from noise, but by a classical estimate the band is 0.14 eV wide at half its height at 300 K. As it came, that energy is 18 meV, for a Huang–Rhys factor of 3.7, which is only for information. The two states' parabolas cross 1.8 eV up, which is the classical barrier to capture without light. Any error in HSE06's gap passes into these energies. With so little relaxation the barrier can't be told from noise either. In our tests in GaN, this method's emission peaks were 0.15 to 0.9 eV too low.", "Where Mo has a partly filled d or f shell, its levels are less sure, since r²SCAN misplaces such a shell. That near the valence-band top, and at so high a charge, (+2/+1) may not lie in the gap at all, given the error of the correction for the cell's size.", "These further numbers aren't settled. A state at a charge of −2 isn't counted, since a carrier is too loosely held for this method to be trusted on its energy. If it is counted, then by r²SCAN+rVV10's own states, at +2, +1, 0, −1 and −2, (−1/−2) lies 0.01 eV below the conduction-band bottom. A carrier in a wide orbital is counted from its band edge there, and moves with it from r²SCAN to HSE06. The energy of so spread an electron depends on the cell. At its one k-point, the perfect crystal's lowest empty level lies 0.10 eV above the conduction-band bottom.", "The level (+2/+1) lies inside r²SCAN's own valence band, and would leave the gap if it moved with that edge to HSE06's. The charge +1 is stable by only 0.08 eV, which is within this method's error, so it may not be stable at all. An electron that might trap itself beside it wasn't sought. Only the nearest neighbours are listed, so longer bonds may be left out."]}, "run_times": {"this_property": ["Our DFT code, r²SCAN single point, 2 runs (3 atoms): 6 s (196 k-points) and 7 s (578 k-points) on 4 vCPUs (AMD EPYC).", "Our DFT code, r²SCAN single point with band energies, 3 runs (3 atoms): from 7 s (196 k-points, bands at 95 k-points) to 7 s (256 k-points, bands at 4 k-points) on 4 vCPUs (AMD EPYC), summing to 21 s.", "Our DFT code, HSE06 single point with band energies (3 atoms, 256 k-points, bands at 4 k-points): 49 s on 16 vCPUs (AMD EPYC).", "Our DFT code, r²SCAN DFPT Γ-point phonons, permittivity and Born charges with their ground state (3 atoms, 338 k-points, further k-points of its own for the field's response): 42 s on 4 vCPUs (AMD EPYC).", "pydefect, finite-size charge corrections, 21 runs: 2 to 4 s each on 4 vCPUs, summing to 58 s.", "Our DFT code, r²SCAN+rVV10 relaxation of a supercell's atoms, to compare its spins, 4 runs (48 atoms, 1 k-point): from 2.3 min (2 steps) to 11 min (spin-polarised, 4 steps) on 4 vCPUs (Intel Xeon), summing to 25 min.", "Its runs, timed or not, include those on the perfect crystal, and any on an element, but not those behind its hull of competing phases."]}}